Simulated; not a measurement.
{"material": "amorphous SiO₂/largely crystalline HfO₂ with an oxide layer of 50% Al and 50% Zr", "family": "dipole layers between amorphous silica and largely crystalline hafnia", "design": {"dopant": "Al", "codopant": "Zr", "share": 50}, "added_cations_1e14_per_cm2": {"Al": 3.63, "Zr": 3.63}, "method": "Learned potentials made this structure. NEP89 quenched the two films, and PET-MAD relaxed them, and then, with every mass set to 25 u, melted the middle of the stack at 5000 K, held it at 3200 K for 4.5 ps, cooled it to 1400 K in 9 ps and then to 100 K, and relaxed it. r²SCAN at 500 eV (PAW, Γ point, dipole correction) then relaxed it for up to 12 steps, towards 0.12 eV/Å. Atoms tagged 0 stayed where the potentials put them, and those tagged 2 moved as one body. The undoped stacks' and crystalline oxides' values were calculated beforehand in the DFT code, with the same PAW files. A threshold shift is the vacuum step of a blank, which is the same stack with a layer of HfO₂, less this stack's.", "check_against_measurements": "This method missed its check: for six elements, differences between mean shifts were 0.32 V off, where 0.25 was allowed and predicting no change gives 0.44. That supports a large change's direction, and not its size. The other quantities are unchecked. Measured with Al alone, in other stacks: +40 mV for each 10¹⁴/cm² (Suarez-Segovia et al., IEEE Electron Device Letters), and +0.12 V for 0.56 nm of its oxide (Zheng et al., IEEE Transactions on Electron Devices, 2022). No measured shift was compared for Zr.", "limits": "There is no silicon channel, gate metal or fixed charge, and the layer was put at the interface by hand. The potentials have no explicit long-range electrostatics. PET-MAD's energies favour large dipoles more than r²SCAN's do, so it probably exaggerates differences between layers. The slab's free faces can set its gap. The melt's height is fixed by an assumed volume for each oxide, which the added thickness mostly repeats.", "note": "This is one small glass. Its step scatters from glass to glass by 0.6 to 1.2 V, depending on the layer, so only the mean of many is a prediction. A state's shares are as the DFT code divides it among the atoms, and another division would give other shares.", "zero_of_the_shifts": "The blank only adds HfO₂ to HfO₂, which should shift nothing, yet its vacuum step lies 0.26 ± 0.05 V from that of the stack with no layer, for an unknown cause. So the zero of these shifts is unsure by about that much, and those from the blank were mostly more negative than the measured ones.", "threshold_shift_of_all_cells_V": {"mean": 0.092, "standard_error": 0.076, "cells": 128, "mean_from_the_stack_with_no_layer": 0.357}, "r2SCAN": {"vacuum_step_hafnia_less_silica_eV": -2.189, "slab_gap_eV": 4.183, "highest_filled_state_shares": {"O": 0.95, "Si": 0.02, "Hf": 0.01, "Al": 0.01, "Zr": 0.01}, "lowest_empty_state_shares": {"O": 0.39, "Si": 0.0, "Hf": 0.53, "Al": 0.0, "Zr": 0.08}, "threshold_shift_V": 0.696, "largest_force_left_eV_per_angstrom": 0.082, "dopants": {"Al": {"effective_coordination_number": 4.13, "oxygen_bond_angstrom": 1.791, "share_of_its_oxygens_on_Si": 0.15, "share_of_its_oxygens_on_Hf": 0.77}, "Zr": {"effective_coordination_number": 5.17, "oxygen_bond_angstrom": 2.077, "share_of_its_oxygens_on_Si": 0.29, "share_of_its_oxygens_on_Hf": 0.76}}, "Si_O_Si_bridges": 43, "oxygens_on_one_Si": 10, "O_O_bonds": 0}, "HSE06_on_that_structure": {"vacuum_step_hafnia_less_silica_eV": -2.338, "slab_gap_eV": 5.273}, "structure_from_the_learned_potentials": {"cell_angstrom": [10.5, 10.5, 29.0], "elements": "O Si Si O O Si Si O O Si O O Si O O O O O Si O O O O O O O O O Si O O Si O O O Si Si O O O Si O O O Si O O Si O O Si Si Si O Si O O O O Si O O Si Si Si O Si Si O O O O Hf Hf O Hf Hf O O O Hf Hf O O O O O O O O O O Hf O O O Hf Hf Hf O O O O O O Hf O Hf O O O O O O O O O Hf Hf Hf O O O Hf O O O Hf O O Hf Hf Hf O O Hf O O Hf O O Hf O Hf Al O O O Zr Al Zr O O Al O O Zr Al O O O O Zr O O O", "tags": "1000101111101001001100001010101011101111000010000101110001101010001001101211121122121222121222211212211122211212112222212111111212112122221111221111111111111111111111", "positions_angstrom": [[0.002, 0.293, 9.782], [2.773, 7.508, 6.178], [5.548, 6.995, 6.982], [3.584, 1.217, 7.923], [2.433, 2.017, 10.235], [3.217, 6.475, 8.688], [10.346, 4.938, 10.669], [2.348, 3.066, 12.799], [3.69, 10.326, 10.483], [3.09, 10.096, 12.021], [8.302, 2.486, 9.322], [2.497, 7.604, 7.777], [1.64, 2.832, 11.379], [8.548, 8.969, 6.02], [0.393, 4.509, 6.756], [9.217, 10.424, 11.968], [6.854, 7.806, 7.494], [10.115, 5.268, 9.12], [3.683, 1.24, 9.578], [1.474, 7.838, 14.992], [9.142, 8.653, 8.59], [6.147, 5.694, 6.22], [2.276, 0.732, 5.79], [8.913, 0.657, 7.557], [1.257, 4.203, 10.695], [10.33, 0.14, 5.413], [0.257, 2.034, 11.706], [8.212, 4.478, 7.464], [0.128, 0.468, 11.381], [4.796, 1.503, 5.64], [9.112, 4.087, 11.283], [2.027, 4.667, 6.71], [2.986, 6.828, 10.234], [7.55, 1.891, 11.79], [4.995, 2.146, 9.904], [0.05, 9.358, 9.011], [5.363, 3.717, 9.67], [3.244, 8.623, 12.823], [6.696, 9.755, 12.218], [10.355, 8.265, 13.032], [6.69, 4.342, 6.921], [7.545, 0.778, 5.297], [4.416, 7.71, 6.026], [2.776, 3.269, 6.3], [7.685, 0.281, 11.476], [5.593, 3.934, 8.063], [2.401, 5.958, 5.742], [9.656, 5.201, 7.572], [9.346, 6.672, 6.961], [3.79, 0.683, 13.01], [8.824, 0.057, 6.025], [4.076, 6.061, 11.181], [10.067, 7.707, 11.542], [0.411, 8.383, 10.295], [1.202, 10.078, 6.118], [2.55, 5.073, 8.198], [4.798, 6.534, 8.342], [0.065, 6.184, 11.629], [4.255, 4.667, 10.318], [6.364, 1.635, 6.054], [6.674, 4.067, 10.544], [6.475, 1.238, 7.636], [7.946, 3.112, 10.784], [3.366, 1.736, 6.407], [7.773, 1.135, 8.619], [0.888, 9.844, 7.708], [2.956, 8.138, 14.358], [8.456, 7.984, 7.286], [6.737, 3.186, 5.809], [3.48, 5.674, 12.601], [7.478, 0.119, 9.853], [1.851, 8.677, 5.524], [3.187, 2.07, 14.231], [4.587, 2.273, 23.278], [0.893, 0.511, 17.631], [7.631, 8.18, 19.704], [8.382, 3.362, 19.597], [2.836, 1.124, 23.702], [3.798, 6.937, 18.312], [9.628, 7.713, 19.296], [2.834, 10.19, 22.174], [6.339, 10.188, 22.172], [9.152, 6.19, 15.902], [4.586, 3.526, 21.696], [3.584, 6.754, 15.057], [6.339, 8.816, 23.642], [9.837, 8.815, 23.654], [8.097, 8.778, 21.691], [4.824, 4.074, 17.689], [2.834, 6.377, 23.703], [4.138, 1.686, 16.124], [4.587, 0.801, 21.887], [9.834, 4.935, 22.178], [8.086, 6.053, 21.883], [6.337, 1.124, 23.701], [9.834, 4.972, 19.96], [9.572, 6.065, 17.979], [4.586, 7.523, 23.274], [1.215, 4.141, 19.485], [1.078, 8.777, 21.691], [8.089, 3.528, 21.694], [10.39, 2.543, 19.552], [6.32, 4.403, 19.894], [6.281, 9.805, 20.033], [1.085, 0.804, 21.885], [2.833, 4.936, 22.181], [4.585, 6.05, 21.888], [6.533, 0.546, 18.308], [7.989, 1.572, 19.119], [6.338, 3.565, 23.649], [2.825, 10.226, 20.057], [8.088, 0.804, 21.882], [8.632, 4.09, 17.736], [7.66, 6.46, 18.519], [1.085, 3.526, 21.698], [2.832, 8.816, 23.642], [6.336, 6.375, 23.701], [8.088, 2.271, 23.276], [6.336, 4.937, 22.178], [4.423, 3.294, 19.568], [4.587, 8.776, 21.691], [2.478, 2.518, 19.093], [7.941, 7.723, 14.219], [9.871, 8.017, 14.92], [1.156, 5.405, 17.88], [5.193, 1.612, 19.263], [10.128, 10.232, 19.926], [8.088, 7.523, 23.274], [4.778, 9.874, 17.811], [9.832, 3.563, 23.652], [10.026, 9.317, 18.076], [1.173, 0.98, 19.626], [1.083, 7.524, 23.275], [5.946, 6.617, 16.539], [9.833, 6.372, 23.703], [9.836, 10.185, 22.176], [9.836, 1.12, 23.703], [1.084, 6.052, 21.887], [4.21, 8.777, 19.381], [2.972, 4.82, 20.109], [1.719, 1.098, 15.239], [7.214, 6.034, 15.249], [2.836, 3.566, 23.654], [1.085, 2.27, 23.28], [0.112, 0.933, 15.95], [0.165, 7.644, 17.07], [8.452, 7.617, 11.293], [9.858, 9.804, 15.899], [3.068, 0.047, 16.76], [4.364, 5.458, 14.048], [2.22, 7.078, 16.992], [9.479, 2.171, 15.842], [5.988, 6.096, 13.684], [8.103, 2.975, 16.416], [3.488, 9.344, 15.322], [6.674, 1.938, 16.782], [5.664, 5.92, 18.344], [5.342, 3.115, 16.201], [6.933, 4.036, 15.567], [1.48, 10.318, 12.005], [4.334, 3.818, 14.778], [8.004, 9.413, 18.094], [6.839, 7.753, 12.369], [5.41, 6.976, 11.249], [2.326, 8.858, 17.876], [5.748, 7.395, 19.769]]}, "structure_after_r2SCAN": {"cell_angstrom": [10.5, 10.5, 29.0], "elements": "O Si Si O O Si Si O O Si O O Si O O O O O Si O O O O O O O O O Si O O Si O O O Si Si O O O Si O O O Si O O Si O O Si Si Si O Si O O O O Si O O Si Si Si O Si Si O O O O Hf Hf O Hf Hf O O O Hf Hf O O O O O O O O O O Hf O O O Hf Hf Hf O O O O O O Hf O Hf O O O O O O O O O Hf Hf Hf O O O Hf O O O Hf O O Hf Hf Hf O O Hf O O Hf O O Hf O Hf Al O O O Zr Al Zr O O Al O O Zr Al O O O O Zr O O O", "tags": "1000101111101001001100001010101011101111000010000101110001101010001001101211121122121222121222211212211122211212112222212111111212112122221111221111111111111111111111", "positions_angstrom": [[0.046, 0.273, 9.822], [2.773, 7.508, 6.178], [5.548, 6.995, 6.982], [3.584, 1.217, 7.923], [2.534, 1.998, 10.255], [3.217, 6.475, 8.688], [10.41, 4.906, 10.643], [2.561, 3.177, 12.744], [3.829, 10.312, 10.356], [3.281, 10.146, 11.904], [8.316, 2.492, 9.306], [2.497, 7.604, 7.777], [1.772, 2.852, 11.384], [8.548, 8.969, 6.02], [0.393, 4.509, 6.756], [9.333, 10.486, 12.016], [6.854, 7.806, 7.494], [10.115, 5.268, 9.12], [3.771, 1.255, 9.543], [1.831, 7.919, 14.821], [9.142, 8.653, 8.59], [6.147, 5.694, 6.22], [2.276, 0.732, 5.79], [8.913, 0.657, 7.557], [1.313, 4.163, 10.632], [10.33, 0.14, 5.413], [0.43, 2.024, 11.791], [8.212, 4.478, 7.464], [0.268, 0.472, 11.411], [4.796, 1.503, 5.64], [9.193, 4.054, 11.286], [2.027, 4.667, 6.71], [3.047, 6.842, 10.241], [7.622, 1.928, 11.801], [5.07, 2.167, 9.902], [0.05, 9.358, 9.011], [5.416, 3.741, 9.672], [3.559, 8.695, 12.681], [6.806, 9.815, 12.249], [10.659, 8.31, 12.881], [6.69, 4.342, 6.921], [7.545, 0.778, 5.297], [4.416, 7.71, 6.026], [2.776, 3.269, 6.3], [7.802, 0.326, 11.497], [5.593, 3.934, 8.063], [2.401, 5.958, 5.742], [9.656, 5.201, 7.572], [9.346, 6.672, 6.961], [4.028, 0.773, 12.812], [8.824, 0.057, 6.025], [4.211, 6.134, 11.136], [10.248, 7.681, 11.458], [0.545, 8.327, 10.183], [1.202, 10.078, 6.118], [2.55, 5.073, 8.198], [4.798, 6.534, 8.342], [0.154, 6.141, 11.617], [4.323, 4.693, 10.34], [6.364, 1.635, 6.054], [6.737, 4.097, 10.535], [6.475, 1.238, 7.636], [7.997, 3.129, 10.768], [3.366, 1.736, 6.407], [7.773, 1.135, 8.619], [0.888, 9.844, 7.708], [3.306, 8.231, 14.214], [8.456, 7.984, 7.286], [6.737, 3.186, 5.809], [3.702, 5.813, 12.61], [7.554, 0.134, 9.881], [1.851, 8.677, 5.524], [3.612, 2.211, 14.044], [5.092, 2.541, 23.072], [1.364, 0.744, 17.451], [8.12, 8.422, 19.507], [8.87, 3.575, 19.397], [3.34, 1.392, 23.496], [4.272, 7.17, 18.13], [10.103, 7.945, 19.136], [3.338, 10.458, 21.969], [6.844, 10.457, 21.967], [9.578, 6.381, 15.73], [5.091, 3.794, 21.49], [3.988, 6.902, 14.985], [6.843, 9.084, 23.437], [10.342, 9.083, 23.448], [8.602, 9.046, 21.485], [5.329, 4.263, 17.491], [3.339, 6.645, 23.497], [4.619, 1.814, 15.926], [5.091, 1.069, 21.681], [10.339, 5.203, 21.973], [8.591, 6.322, 21.677], [6.842, 1.392, 23.495], [10.324, 5.213, 19.756], [10.024, 6.277, 17.813], [5.091, 7.791, 23.069], [1.714, 4.366, 19.296], [1.583, 9.045, 21.485], [8.594, 3.796, 21.488], [10.867, 2.775, 19.392], [6.801, 4.648, 19.705], [6.78, 10.055, 19.84], [1.59, 1.072, 21.68], [3.338, 5.205, 21.975], [5.09, 6.319, 21.682], [7.005, 0.747, 18.089], [8.435, 1.805, 18.918], [6.843, 3.833, 23.443], [3.326, 10.486, 19.86], [8.593, 1.072, 21.677], [9.067, 4.301, 17.538], [8.13, 6.697, 18.334], [1.59, 3.794, 21.493], [3.337, 9.084, 23.437], [6.841, 6.644, 23.496], [8.593, 2.539, 23.07], [6.841, 5.206, 21.972], [4.917, 3.51, 19.364], [5.092, 9.044, 21.485], [2.963, 2.757, 18.911], [8.278, 7.89, 14.065], [10.225, 8.184, 14.771], [1.628, 5.623, 17.692], [5.65, 1.824, 19.024], [10.614, 10.476, 19.739], [8.593, 7.791, 23.068], [5.249, 10.049, 17.617], [10.337, 3.831, 23.447], [10.523, 9.533, 17.894], [1.659, 1.214, 19.427], [1.588, 7.792, 23.07], [6.42, 6.81, 16.358], [10.338, 6.64, 23.497], [10.341, 10.453, 21.97], [10.341, 1.388, 23.498], [1.589, 6.32, 21.681], [4.684, 8.997, 19.204], [3.467, 5.068, 19.904], [2.188, 1.26, 15.085], [7.65, 6.195, 15.055], [3.341, 3.834, 23.448], [1.59, 2.538, 23.075], [0.575, 1.131, 15.77], [0.591, 7.842, 16.907], [8.633, 7.681, 11.218], [10.333, 10.005, 15.729], [3.525, 0.215, 16.581], [4.713, 5.59, 13.962], [2.661, 7.273, 16.843], [9.982, 2.4, 15.674], [6.321, 6.206, 13.548], [8.57, 3.169, 16.208], [3.849, 9.444, 15.166], [7.155, 2.107, 16.56], [6.133, 6.146, 18.164], [5.806, 3.267, 16.004], [7.385, 4.196, 15.35], [1.662, 10.311, 11.949], [4.757, 3.947, 14.618], [8.492, 9.64, 17.894], [7.005, 7.824, 12.256], [5.558, 7.038, 11.136], [2.73, 9.068, 17.731], [6.233, 7.643, 19.574]]}, "run_times": ["melt and quench of 2 cells with the learned potential PET-MAD, 64 runs (166 atoms): 2,160 to 4,729 s each on 4 vCPUs (Intel Xeon).", "r²SCAN relaxation, 128 runs (166 atoms): 83 to 837 s each on 16 vCPUs (AMD EPYC, Intel Xeon).", "HSE06 single point, 4 runs (166 atoms): 379 to 714 s each on 16 vCPUs (AMD EPYC, Intel Xeon)."]}